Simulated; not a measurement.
{"formula": "CaCu2S2", "space_group": "P-3m1", "property": "point defect", "of": {"defect": "Cl on S's site"}, "method": {"name": "r²SCAN supercell at one k-point, searched from several starting structures in PBEsol, corrected for its size, and set against HSE06's band edges", "program": "VASP 6.6.1, with our DFT code for the band edges and the permittivity, and pydefect 0.10.1 for the correction", "known_error": "Twenty donors' levels were 0.15 eV from measured ones on average, but the seven deeper than 0.1 eV were 0.4 off and the worst 1.4; formation energies were 0.5 eV off for Schottky and Frenkel pairs, nearly all in halides, and a like calculation of neutral oxygen vacancies was 0.8 eV off."}, "notes": ["Charges from +1 to −1 were calculated, in a supercell of 60 atoms whose images lie 10.1 Å apart. There, at one mean-value k-point, away from Γ, VASP relaxed twelve defect structures with PBEsol, and then, with r²SCAN, the best at each charge that the defect held. A relaxation stops, often at its first step in the second functional, once it is predicted to gain under 4 meV more in the first or 8 meV in the second, and that gain is counted. One that runs out of steps may have up to 50 meV left. The size correction (after Kumagai and Oba) uses a static permittivity of 12.3 to 13.0 by axis.", "Cl₂ is taken as no richer than at 1000 K and 1 bar, and all else is at 0 K.", "The remaining notes are on the crystal's structure and ground state.", "r²SCAN puts Cu's and Ag's filled d levels too high, so such a compound's gap is typically 0.6 to 1.1 eV too narrow, and can close."], "caution": "Some of these results are doubtful; see the notes after them.", "values": {"host_band_gap_eV": 2.42, "stable_charges": [1, -1], "further_charges_may_be_stable": true, "transition_levels": [{"charges": "+1/-1", "above_valence_band_eV": 2.38, "below_conduction_band_eV": 0.04}], "formation_energy_with_fermi_level_at_valence_band_top_eV": {"+1": 0.41, "-1": 5.17}, "formation_energy_with_fermi_level_in_mid_gap_eV": 1.62, "growth_for_these_energies": {"favours_the_defect": "most", "chemical_potentials_from_elements_at_0_K_eV": {"Cl": -1.98, "S": -0.67}, "in_equilibrium_with": ["the phases into which the crystal would decompose, in its place", "elemental Cu", "solid CaS from the Materials Project", "solid Cu₃S₂ (structure by analogy)", "solid CaCl₂ from the Materials Project"]}}, "structure": {"cell": {"a": 3.894, "c": 6.506}, "sites": [["Ca", "1a", 0, 0, 0], ["Cu", "2d", "1/3", "2/3", 0.3744], ["S", "2d", "1/3", "2/3", 0.7412]], "relaxed_in": "r²SCAN", "starting_structure": "a measured one from the Crystallography Open Database"}, "ground_state": {"method": "r²SCAN", "program": "our DFT code", "energy_above_hull_meV_per_atom": 17, "magnetic_order": "none"}, "notes_on_the_results": {"notes": ["Aligned by the mean electrostatic potential, HSE06's valence-band top lies 0.69 eV below r²SCAN's, and its conduction-band bottom 0.10 eV above r²SCAN's, whose gap is 1.63 eV with the supercell's settings. Unless it is said below, a deep level stays put while those edges move, so its depth changes by that edge's shift.", "The level (+1/−1) takes more than one electron at once, but there the charge 0 lies 0.02 eV higher by a hydrogen-like estimate, so near that a negative U isn't shown.", "At a charge of +1, it has 4 Cu at 2.76 to 3.09 Å and 3 Ca at 2.78 Å, where S had 4 Cu at 2.37 Å and 3 Ca at 2.81 Å. At a charge of −1, it has 3 Ca at 2.56 to 2.89 Å and 4 Cu at 2.63 to 3.03 Å, where S had 4 Cu at 2.37 Å and 3 Ca at 2.81 Å, and lies 0.7 Å off the site, and 2 Cu atoms have moved 0.9 to 1.1 Å off their sites.", "These energies put the crystal 17 meV per atom above its competing phases of other formulas, which is within the functional's error, so it is taken as level with them, which narrows the chemical potentials' range or fixes them.", "The level (+1/−1) lies so near the conduction-band bottom that the charge −1 may not be stable. Only the nearest neighbours are listed, so longer bonds may be left out. HSE06 often makes so wide a gap too narrow, by a few tenths of an eV or, in the widest, by over 2 eV, so levels may lie further from one edge or both than is given, and one just inside the true gap may be missed. The edges' error also passes into the formation energies of charged states, and of those with a shallow or localised carrier.", "The remaining notes are on the crystal's structure and ground state.", "Only estimates put some other structures of this formula higher, so one may still be lower. They rest partly on a stored DFT result in our DFT code's r²SCAN+rVV10, shifted by a fit to the scale of our DFT code's r²SCAN, and partly on a structure that a learned potential relaxed, and DFT didn't."]}, "run_times": {"this_property": ["Our DFT code, r²SCAN single point (5 atoms, 144 k-points): 5 s on 4 vCPUs (AMD EPYC).", "Our DFT code, HSE06 single point with band energies (5 atoms, 144 k-points, bands at 2 k-points): 21 s on 16 vCPUs (AMD EPYC).", "Our DFT code, r²SCAN single point with band energies (5 atoms, 243 k-points, bands at 4 k-points): 5 s on 4 vCPUs (AMD EPYC).", "Our DFT code, r²SCAN DFPT Γ-point phonons, permittivity and Born charges with their ground state (5 atoms, 196 k-points, further k-points of its own for the field's response): 46 s on 4 vCPUs (AMD EPYC).", "pydefect, finite-size charge corrections, 11 runs: 2 to 3 s each on 4 vCPUs (AMD EPYC), summing to 27 s.", "Its runs, timed or not, include those on the perfect crystal, and any on an element, but not those behind its hull of competing phases."]}}